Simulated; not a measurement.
{"formula": "MnAl2I2Br6", "space_group": "C2/m", "property": "refractive index and optical absorption", "method": {"name": "r²SCAN+U+rVV10 by independent particles, moved to HSE06's gap, without excitons, local fields, phonons or spin–orbit coupling", "program": "dft", "known_error": "We have no test on magnets, and in our tests on 54 other crystals with direct gaps over 1.2 eV, it missed the refractive index measured below the gap by 3% on average."}, "notes": ["In a magnet one shift for all transitions is crude, and those within an ion's own shell, which colour many such crystals, are missing. Local fields would lower the index and the absorption most for light polarised perpendicular to its chains. If p, d or f levels of I form a band edge, spin–orbit coupling mixes them, which can brighten a weak or forbidden transition, though not one that parity forbids, and can shrink the spread between polarisations.", "Spin–orbit coupling, which is left out, narrows the band gap by an estimated 0.19 eV, and may move the onsets by as much.", "The onsets share the error of HSE06's gap. We have no test on such salts of divalent manganese, and in our tests on ten ionic halides without moments, to which it gave 4 to 6 eV, HSE06 was 1.1 to 2.6 eV narrower than the measured band gap.", "The remaining notes are on the crystal's structure and ground state.", "In our tests on five chlorides and bromides, the gap in r²SCAN with a U was up to 1.5 eV too narrow.", "With spin–orbit coupling a gap in r²SCAN+U+rVV10 is usually too narrow, so it needn't be nearer the real one than the gap without.", "r²SCAN+U+rVV10 can choose the wrong magnetic order, or give one to a crystal that really has none."], "caution": "The crystal's structure or ground state is in some doubt; see the notes after the results.", "values": {"refractive_index_at_long_wavelengths": 1.87, "electronic_permittivity": 3.48, "refractive_index_at_589_nm": 1.91, "refractive_index_at_589_nm_by_polarisation": {"along b": 1.86, "at 13° from c": 1.9, "at 17° from a": 1.97}, "birefringence_at_long_wavelengths": 0.094, "birefringence_at_589_nm": 0.108, "abbe_number": 28, "onset_of_direct_absorption_at_1_per_μm_eV": 4.46, "onset_above_band_gap_eV": 0.09, "onset_of_direct_absorption_at_10_per_μm_eV": 5.21, "direct_absorption_at_589_nm_per_μm": 0, "efficiency_of_an_ideal_solar_cell_0.5_μm_thick_by_direct_absorption_percent": 0.0}, "structure": {"cell": {"a": 12.808, "b": 9.107, "c": 6.289, "beta": 93.19}, "sites": [["Mn", "2a", 0, 0, 0], ["Al", "4i", 0.1889, 0, 0.63], ["I", "4i", 0.3767, 0, 0.7505], ["Br", "4i", 0.1801, 0, 0.2591], ["Br", "8j", 0.0949, 0.1986, 0.7595]], "relaxed_in": "r²SCAN+U+rVV10 (U = 1.7 eV on Mn)", "starting_structure": "a calculated one from the Open Quantum Materials Database"}, "ground_state": {"method": "r²SCAN+U+rVV10", "program": "dft", "energy_above_hull_meV_per_atom": 9, "magnetic_order": "antiferromagnetic", "kind_of_order_is_decided_in_this_method": false}, "notes_on_the_results": {"notes": ["Every transition is moved up by 0.64 eV, which makes the least direct gap 4.37 eV, as in HSE06. That is also its band gap.", "The transition across r²SCAN+U+rVV10's least direct gap is forbidden or nearly so: its Kane energy 2|p|²/m is under 0.01 eV. The first transition at that point whose mean Kane energy is 1 eV or more lies 0.13 eV higher.", "Some polarisation reaches 1 per μm at 4.43 eV, and at 4.55 eV all of them do, a spread of 0.12 eV. The first polarisation lies at 40° from c and the last along a, 54° apart.", "Up to 11 eV, the mean ε₂, smoothed by 0.1 eV, has a peak of 5.9 at 9.2 eV.", "The remaining notes are on the crystal's structure and ground state.", "The magnetic order is undecided, since the lowest states are too close to rank with confidence.", "The gap depends on the order: in r²SCAN+U+rVV10 and on the same k-points, another state, with a net moment of 5.0 μB per formula unit, has a gap that is 0.16 eV narrower."]}, "run_times": {"this_property": ["HSE06 single point with band energies (22 atoms, 2×2×2 k-mesh, bands at 2 k-points, spin-polarised): 38 s on 32 vCPUs (Intel Xeon).", "r²SCAN+U+rVV10 single point with independent-particle optics (22 atoms, 4×4×4 k-mesh, 233 bands, k·p interpolation between the k-points, spin-polarised): 77 s on 16 vCPUs (AMD EPYC).", "r²SCAN+U+rVV10 single point with independent-particle optics (22 atoms, 4×4×4 k-mesh, 1 k-point for the optics, 69 empty bands, spin-polarised): 54 s on 16 vCPUs (AMD EPYC).", "Together these used 55 vCPU-minutes."]}}